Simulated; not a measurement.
{"formula": "C4H3N3O4", "space_group": "P2_1/c", "property": "relaxed structure and formation energy", "method": {"name": "r²SCAN+rVV10", "program": "dft", "known_error": "On molecular and organic crystals with hydrogen in our tests, none with a Hubbard U, it put 14 formation energies 0.1 eV per atom below their measured enthalpies, and made volumes 5% too small, on average. Its competing phases and elements may have used any of our builds. Put on one zero, their energies agreed within 0.13 meV per atom in nine of ten, but about one magnetic run in fifty ended in another state."}, "notes": ["The hull is built from a list of measured and predicted phases of these elements, in the same method. Most of those were relaxed by a learned potential and then loosely by DFT, which in a few left the potential's cell as it was.", "The formation energy leaves out zero-point energy, which matters with so much hydrogen, and in our tests those of compounds rich in N–H bonds lay 0.06 to 0.19 eV per atom below their measured enthalpies.", "The cohesive energy is relative to free atoms, and not to free molecules.", "An organic compound can lie far above the hull and still keep, since its bonds change only over high barriers.", "The groups are judged by their atoms' distances, and leave out bonds to metals.", "A label such as C1 counts that element's sites, in the structure's order.", "The formation energy is relative to graphite, H₂ molecules, O₂ molecules and N₂ molecules.", "Our list of phases has no other structure of this formula, so none was compared.", "In a crystal of molecules, the gap in r²SCAN+rVV10 was typically 35 to 45% narrower than by G₀W₀ in our tests."], "values": {"formation_energy_eV_per_atom": -0.423, "energy_above_hull_meV_per_atom": 334, "cohesive_energy_eV_per_atom": 4.97, "band_gap_eV": 2.9, "gap_is_direct": false, "least_direct_gap_eV": 3.02, "density_g_per_cm3": 1.93, "volume_Å3_per_atom": 9.64, "magnetic_order": "none", "covalent_groups_of_non_metals_per_formula_unit": {"C4H3N3O4": 1}, "dimensions_of_bonding": 0, "is_polar": false, "nearest_neighbours_Å": {"H–N": 1.03, "C–H": 1.08, "C–O": 1.22, "O–N": 1.23, "C–C": 1.37}, "neighbours": {"C1": "1 O at 1.22 Å and 2 N at 1.36 and 1.38 Å", "C2": "1 O at 1.23 Å, 1 N at 1.39 Å and 1 C at 1.45 Å", "C3": "1 H at 1.08 Å, 1 N at 1.33 Å and 1 C at 1.37 Å (N–C–C 122°)", "C4": "2 C at 1.37 and 1.45 Å and 1 N at 1.43 Å", "H1 and H2": "1 N at 1.03 Å, facing 1 O at 1.78 to 1.82 Å (N–H···O 169°)", "H3": "1 C at 1.08 Å", "O1 and O2": "1 C at 1.22 to 1.23 Å", "O3 and O4": "1 N at 1.23 Å", "N1 and N2": "1 H at 1.03 Å and 2 C at 1.33 to 1.39 Å (C–N–C 123 to 128°)", "N3": "2 O at 1.23 Å (123° apart) and 1 C at 1.43 Å"}, "lowest_mixture_of_other_formulas": [{"formula": "C3H3O3N3", "space_group": "C2/c", "share_of_atoms": 0.857, "formation_energy_eV_per_atom": -0.711, "structure_is_from": "the Materials Project"}, {"formula": "CO2", "space_group": "Pa-3", "share_of_atoms": 0.107, "formation_energy_eV_per_atom": -1.384, "structure_is_from": "the Materials Project"}, {"formula": "C", "share_of_atoms": 0.036}], "energy_above_that_mixture_meV_per_atom": 334}, "measured": ["Measured at 295 K: a = 5.873 Å, b = 9.693 Å, c = 10.675 Å and β = 108.18° (Kennedy et al., Acta Crystallographica C, 1998; COD 2007153). The relaxed volume is 6.5% smaller. In the measured cell, the relaxed fractional coordinates put every atom within 0.24 Å of its measured place.", "Measured: volume 10.31 Å³/atom (295 K, diffraction)."], "structure": {"cell": {"a": 5.792, "b": 9.402, "c": 10.56, "beta": 110.13}, "sites": [["C", "4e", -0.0045, 0.0245, 0.19], ["C", "4e", 0.2338, 0.1022, 0.4217], ["C", "4e", 0.3674, 0.1549, 0.2314], ["C", "4e", 0.407, 0.1644, 0.3665], ["H", "4e", 0.0841, 0.0129, 0.6377], ["H", "4e", 0.1555, 0.0774, 0.0476], ["H", "4e", 0.4941, 0.2007, 0.1877], ["O", "4e", 0.1796, 0.0404, 0.8875], ["O", "4e", 0.2476, 0.1003, 0.5404], ["O", "4e", 0.2456, 0.707, 0.6077], ["O", "4e", 0.3107, 0.7227, 0.9277], ["N", "4e", 0.0339, 0.0394, 0.3243], ["N", "4e", 0.1714, 0.0886, 0.1477], ["N", "4e", 0.3713, 0.7315, 0.0513]], "relaxed_in": "r²SCAN+rVV10", "before_relaxation": {"source": "a measured one from the Crystallography Open Database", "space_group": "P2_1/c", "cell": {"a": 5.873, "b": 9.693, "c": 10.675, "beta": 108.18}, "sites": [["C", "4e", 0.0002, 0.0218, 0.1915], ["C", "4e", 0.2326, 0.0979, 0.4167], ["C", "4e", 0.3543, 0.1561, 0.2253], ["C", "4e", 0.3961, 0.1621, 0.3572], ["H", "4e", 0.06, 0.009, 0.641], ["H", "4e", 0.144, 0.083, 0.061], ["H", "4e", 0.453, 0.2, 0.183], ["O", "4e", 0.1674, 0.0428, 0.8808], ["O", "4e", 0.247, 0.096, 0.5332], ["O", "4e", 0.2673, 0.7108, 0.6233], ["O", "4e", 0.3339, 0.7276, 0.9448], ["N", "4e", 0.0427, 0.0324, 0.3247], ["N", "4e", 0.1649, 0.0896, 0.1461], ["N", "4e", 0.39, 0.7317, 0.065]]}}, "notes_on_the_results": {"notes": ["DFT reaches this structure both by itself and after a learned potential has taken the relaxation's first steps. No distortion of lower symmetry was looked for, except any that an order of spins or orbitals brings, so the crystal may be unstable against one.", "Its volume ends 6% smaller than in the measured structure from which it began. The calculation leaves out thermal and zero-point expansion.", "The strongest bonds, judged by their lengths, form separate C₄H₃O₄N₃ groups, and the shortest contact between those is H–O at 1.78 Å. Between atoms other than H it is O–N at 2.80 Å.", "The relaxed crystal is itself among the listed phases, and the Materials Project or the COD lists a sample in its space group.", "No moments survive from a start with parallel spins.", "The band gap is indirect, from Γ to the zone-boundary point k = (0.5, 0, 0). The least direct gap lies at a point near k = (0.1, 0.04, −0.35). Here k is in the reciprocal axes of the conventional cell."]}, "run_times": {"relaxation_and_ground_state": ["The learned potential PET-MAD, first guess at the structure, which DFT may not use (56 atoms): 30 s on 4 vCPUs (Intel Xeon).", "r²SCAN+rVV10 single point, 2 runs (56 atoms, 20 k-points, spin-polarised): 21 to 27 s each on 16 vCPUs (Intel Xeon).", "r²SCAN+rVV10 relaxation, 5 runs (56 atoms): from 12 s (16 k-points, 9 steps) to 45 s (20 k-points, 12 steps) on 16 vCPUs, summing to 99 s.", "r²SCAN+rVV10 single point with band energies, 3 runs (56 atoms, 20 k-points): from 27 s (bands at 27 k-points) to 34 s (bands at 48 k-points) on 16 vCPUs (Intel Xeon), summing to 89 s.", "Together these used 65 vCPU-minutes."]}}